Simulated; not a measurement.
{"formula": "CsRbAu2Hg2", "space_group": "P-3m1", "property": "relaxed structure and formation energy", "method": {"name": "r²SCAN", "program": "our DFT code", "known_error": "On alloys and other crystals with few anions or none in our tests, it missed measured formation enthalpies by 0.05 eV per atom and volumes by 1.5% on average. Its competing phases and elements may have used any of our builds. Put on one zero, their energies agreed within 0.13 meV per atom in nine of ten, but about one magnetic run in fifty ended in another state."}, "notes": ["A learned potential took the relaxation's first steps, and DFT finished it. No distortion of lower symmetry was looked for, except any that an order of spins or orbitals brings, so the crystal may be unstable against one.", "The values with spin–orbit coupling rest on a further run, with no atom moved. All the others leave it out. In our tests on six compounds, our DFT code and VASP differed by 0.01 eV per atom on average in the coupling's effect on the formation energy.", "The hull is built from a list of measured and predicted phases of these elements, in the same method. Most of those were relaxed by a learned potential and then loosely by DFT, which in a few left the potential's cell as it was.", "In our tests the cohesive energies of 22 transition metals missed by 0.4 eV per atom on average, and a compound carries its elements' errors in proportion.", "The states at the Fermi level are averaged over about 0.1 eV.", "The formation energy is relative to bcc Cs, bcc Rb, fcc Au and solid Hg.", "Our list of phases has no other structure of this formula, so none was compared."], "structure": {"cell": {"a": 4.969, "c": 9.542}, "sites": [["Cs", "1a", 0, 0, 0], ["Rb", "1b", 0, 0, 0.5], ["Au", "2d", "1/3", "2/3", 0.2651], ["Hg", "2d", "1/3", "2/3", 0.7355]], "relaxed_in": "r²SCAN", "before_relaxation": {"source": "a calculated one from the Alexandria database", "space_group": "P-3m1", "cell": {"a": 5.042, "c": 9.762}, "sites": [["Cs", "1a", 0, 0, 0], ["Rb", "1b", 0, 0, 0.5], ["Au", "2d", "1/3", "2/3", 0.2629], ["Hg", "2d", "1/3", "2/3", 0.7375]]}}, "values": {"formation_energy_eV_per_atom": -0.309, "energy_above_hull_meV_per_atom": 9, "cohesive_energy_eV_per_atom": 1.84, "band_gap_eV": 0.0, "states_at_fermi_level_per_eV_per_atom": 0.26, "unenhanced_sommerfeld_coefficient_mJ_per_K2_per_mol_of_atoms": 0.62, "density_g_per_cm3": 8.25, "volume_Å3_per_atom": 34.01, "magnetic_order": "none", "formation_energy_with_spin_orbit_eV_per_atom": -0.292, "band_gap_with_spin_orbit_eV": 0.0, "states_at_fermi_level_with_spin_orbit_per_eV_per_atom": 0.27, "dimensions_of_bonding": 3, "is_polar": false, "nearest_neighbours_Å": {"Au–Hg": 2.87, "Rb–Au": 3.64, "Cs–Hg": 3.82}, "neighbours": {"Cs": "6 Hg at 3.82 Å and 6 Au at 3.82 Å", "Rb": "6 Au at 3.64 Å and 6 Hg at 3.64 Å", "Au": "3 Hg at 2.87 Å, 3 Rb at 3.64 Å and 3 Cs at 3.82 Å", "Hg": "3 Au at 2.87 Å, 3 Rb at 3.64 Å and 3 Cs at 3.82 Å"}, "lowest_mixture_of_other_formulas": [{"formula": "CsAuHg", "space_group": "C2/m", "share_of_atoms": 0.5, "formation_energy_eV_per_atom": -0.325, "structure_is_by_analogy": true}, {"formula": "RbAuHg", "space_group": "C2/m", "share_of_atoms": 0.5, "formation_energy_eV_per_atom": -0.312, "structure_is_by_analogy": true}], "energy_above_that_mixture_meV_per_atom": 9}, "notes_on_the_results": {"notes": ["No lower state came from starting with parallel spins."]}, "run_times": {"relaxation_and_ground_state": ["The learned potential PET-MAD, first guess at the structure, which DFT may not use (6 atoms): 16 s on 4 vCPUs (AMD EPYC).", "Our DFT code, r²SCAN single point, 5 runs (6 atoms): from 8 s (196 k-points, light settings) to 18 s (576 k-points) on 4 vCPUs (Intel Xeon), summing to 71 s.", "Our DFT code, r²SCAN relaxation (6 atoms, 243 k-points, 5 steps): 17 s on 4 vCPUs (Intel Xeon).", "Our DFT code, r²SCAN relaxation (6 atoms, 576 k-points, 4 steps): 11 s on 16 vCPUs (Intel Xeon).", "Our DFT code, r²SCAN single point with band energies (6 atoms, 243 k-points, bands at 139 k-points): 18 s on 4 vCPUs (Intel Xeon).", "Our DFT code, r²SCAN single point with density of states (6 atoms, 108 k-points, 864-point k-mesh for the density of states): 15 s on 4 vCPUs (Intel Xeon).", "Our DFT code, r²SCAN+SOC single point with density of states (6 atoms, 108 k-points, 864-point k-mesh for the density of states): 15 s on 16 vCPUs (Intel Xeon).", "Together these used 16 vCPU-minutes."]}}